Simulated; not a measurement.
{"formula": "LaScO3", "space_group": "P6_3/mmc", "property": "effective masses", "method": {"name": "r²SCAN without spin–orbit coupling or phonons, as the bare bands' conductivity masses, averaged over each edge's carriers at 300 K", "program": "The DFT code and BoltzTraP2 26.3.1", "known_error": "In our tests against HSE06 with spin–orbit coupling, r²SCAN's mean masses were 8% off for the electrons of 12 semiconductors and 13% off for the holes of nine, which were mostly too light."}, "notes": ["A carrier's mass is the harmonic mean over directions.", "The distance to the next band is the least at one k-point, among the states within 0.1 eV of the edge.", "Coordinates of k are in the reciprocal axes of the conventional cell.", "The remaining notes are on the crystal's structure and ground state.", "The gap in r²SCAN is typically 20 to 30% too narrow, by our tests."], "structure": {"cell": {"a": 3.759, "c": 12.324}, "sites": [["La", "2a", 0, 0, 0], ["Sc", "2c", "1/3", "2/3", 0.25], ["O", "2b", 0, 0, 0.25], ["O", "4f", "1/3", "2/3", 0.0859]], "relaxed_in": "r²SCAN", "starting_structure": "a calculated one from the Alexandria database"}, "values": {"electron_mass_mₑ": 1.0, "electron_masses_by_direction_mₑ": {"in the ab plane": 0.7, "along c": 31}, "electron_density_of_states_mass_mₑ": 4.2, "effective_density_of_conduction_states_at_300_K_per_cm3": 2.2e+20, "conduction_bottom_at": "K", "distance_to_the_next_conduction_band_eV": 0.0, "hole_mass_mₑ": 2.3, "hole_masses_by_direction_mₑ": {"in the ab plane": 4.1, "along c": 1.2}, "hole_density_of_states_mass_mₑ": 9.3, "effective_density_of_valence_states_at_300_K_per_cm3": 7.1e+20, "valence_top_at": "near k = (0.18, 0.18, 0)", "distance_to_the_next_valence_band_eV": 0.22}, "ground_state": {"method": "r²SCAN", "program": "dft", "energy_above_hull_meV_per_atom": 105, "magnetic_order": "none"}, "notes_on_the_results": {"notes": ["Two bands meet at the conduction bottom.", "The remaining notes are on the crystal's structure and ground state.", "The crystal lies 105 meV per atom above another structure of this formula, a measured one (COD 1532823) in space group Pnma."]}, "run_times": {"this_property": ["r²SCAN single point with band energies, 2 runs (10 atoms, 72 k-points): 7 s (bands at 1 k-point) and 10 s (bands at 48 k-points) on 4 vCPUs (AMD EPYC).", "r²SCAN single point with band energies, 5 runs (10 atoms, 72 k-points): from 8 s to 13 s (both of those: bands at 320 k-points) on 16 vCPUs (AMD EPYC), summing to 49 s.", "BoltzTraP2, band interpolation and Boltzmann transport (10 atoms, 6 bands, 733 irreducible k-points): 59 s on 4 vCPUs (Intel Xeon).", "Together these used 18 vCPU-minutes."]}}